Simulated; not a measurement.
{"material": "amorphous SiO₂/largely crystalline HfO₂ with an oxide layer of 75% Rb and 25% Ga", "family": "dipole layers between amorphous silica and largely crystalline hafnia", "design": {"dopant": "Ga", "codopant": "Rb", "share": 75}, "added_cations_1e14_per_cm2": {"Ga": 1.81, "Rb": 5.44}, "method": "Learned potentials made this structure. NEP89 quenched the two films, and PET-MAD relaxed them, and then, with every mass set to 25 u, melted the middle of the stack at 5000 K, held it at 3200 K for 4.5 ps, cooled it to 1400 K in 9 ps and then to 100 K, and relaxed it. r²SCAN at 500 eV (PAW, Γ point, dipole correction) then relaxed it for up to 12 steps, towards 0.12 eV/Å. Atoms tagged 0 stayed where the potentials put them, and those tagged 2 moved as one body. The undoped stacks' and crystalline oxides' values were calculated beforehand in the DFT code, with the same PAW files. A threshold shift is the vacuum step of a blank, which is the same stack with a layer of HfO₂, less this stack's.", "check_against_measurements": "This method missed its check: for six elements, differences between mean shifts were 0.32 V off, where 0.25 was allowed and predicting no change gives 0.44. That supports a large change's direction, and not its size. The other quantities are unchecked. No measured shift was compared for Ga. No measured shift was compared for Rb.", "limits": "There is no silicon channel, gate metal or fixed charge, and the layer was put at the interface by hand. The potentials have no explicit long-range electrostatics. PET-MAD's energies favour large dipoles more than r²SCAN's do, so it probably exaggerates differences between layers. The slab's free faces can set its gap. The melt's height is fixed by an assumed volume for each oxide, which the added thickness mostly repeats.", "note": "This is one small glass. Its step scatters from glass to glass by 0.6 to 1.2 V, depending on the layer, so only the mean of many is a prediction. A state's shares are as the DFT code divides it among the atoms, and another division would give other shares.", "zero_of_the_shifts": "The blank only adds HfO₂ to HfO₂, which should shift nothing, yet its vacuum step lies 0.26 ± 0.05 V from that of the stack with no layer, for an unknown cause. So the zero of these shifts is unsure by about that much, and those from the blank were mostly more negative than the measured ones.", "threshold_shift_of_all_cells_V": {"mean": -1.394, "standard_error": 0.114, "cells": 125, "mean_from_the_stack_with_no_layer": -1.127}, "r2SCAN": {"vacuum_step_hafnia_less_silica_eV": -1.007, "slab_gap_eV": 3.747, "highest_filled_state_shares": {"Si": 0.02, "O": 0.94, "Hf": 0.01, "Ga": 0.02, "Rb": 0.01}, "lowest_empty_state_shares": {"Si": 0.03, "O": 0.48, "Hf": 0.16, "Ga": 0.02, "Rb": 0.31}, "threshold_shift_V": -0.366, "largest_force_left_eV_per_angstrom": 0.115, "dopants": {"Ga": {"effective_coordination_number": 4.41, "oxygen_bond_angstrom": 1.886, "share_of_its_oxygens_on_Si": 0.25, "share_of_its_oxygens_on_Hf": 0.62}, "Rb": {"effective_coordination_number": 5.13, "oxygen_bond_angstrom": 2.926, "share_of_its_oxygens_on_Si": 0.54, "share_of_its_oxygens_on_Hf": 0.42}}, "Si_O_Si_bridges": 47, "oxygens_on_one_Si": 3, "O_O_bonds": 0}, "structure_from_the_learned_potentials": {"cell_angstrom": [10.5, 10.5, 29.0], "elements": "Si Si Si O Si O Si O O O O Si Si Si Si O O Si O Si Si O O Si O Si O O Si O O Si O Si O Si Si O Si Si Si O O O O O O O O Si O O O O Si O O O O O O O O O O O O O O O O O O Hf Hf O O O O O O O O O Hf O O O O O O O O Hf O O O Hf O Hf O O Hf O Hf Hf Hf O O O Hf O O Hf Hf O O Hf O O Hf Hf O O O Hf Hf O O Hf Hf O Hf O O O O Hf Hf O O Hf O O O Ga Rb O O Ga O O Rb O Rb Rb Rb Rb", "tags": "10111100011101110101110110100110100001000111000001010100100100000101011121111211211122212221211122121122112222222211222211212111121121211212122111111111111111", "positions_angstrom": [[3.205, 5.763, 11.078], [4.583, 10.281, 6.069], [6.634, 8.055, 10.798], [9.574, 0.044, 12.068], [9.156, 9.942, 10.643], [8.372, 3.751, 9.987], [7.96, 3.932, 8.455], [3.571, 0.845, 5.312], [2.392, 4.998, 7.574], [1.216, 1.244, 11.706], [6.091, 7.022, 9.64], [8.498, 6.048, 11.685], [2.43, 1.911, 5.828], [2.633, 0.752, 11.222], [4.711, 2.954, 10.521], [2.812, 0.604, 9.624], [4.439, 0.126, 7.672], [0.548, 4.641, 12.502], [9.932, 1.533, 7.328], [7.73, 3.294, 11.394], [10.175, 1.714, 12.385], [5.36, 8.82, 11.415], [4.771, 2.489, 8.85], [4.031, 8.599, 12.371], [4.234, 4.476, 10.898], [3.667, 1.329, 8.474], [3.174, 6.423, 9.616], [2.744, 3.464, 5.4], [8.448, 7.494, 6.626], [1.81, 5.212, 11.636], [3.012, 9.808, 11.904], [3.612, 7.319, 6.356], [10.434, 1.74, 13.979], [7.721, 10.218, 5.888], [0.664, 5.128, 5.708], [2.115, 6.365, 8.405], [6.062, 6.389, 8.095], [6.207, 2.776, 11.097], [2.249, 4.91, 5.949], [8.604, 1.15, 8.181], [9.87, 1.815, 5.724], [0.982, 4.361, 14.012], [10.182, 8.737, 10.201], [8.837, 6.424, 10.137], [9.361, 3.34, 5.386], [0.924, 1.578, 5.259], [7.606, 2.42, 7.996], [9.434, 7.773, 7.904], [8.337, 8.736, 5.586], [9.919, 7.369, 9.366], [4.711, 6.505, 7.235], [3.84, 1.904, 11.459], [7.852, 10.403, 7.5], [7.667, 9.256, 10.453], [9.651, 4.77, 6.13], [9.295, 4.494, 7.703], [0.706, 6.45, 9.15], [6.132, 10.405, 5.543], [3.072, 6.178, 5.3], [7.599, 4.757, 12.124], [4.128, 8.732, 5.77], [7.008, 7.414, 7.32], [8.808, 6.131, 5.796], [6.715, 4.896, 8.084], [2.352, 7.602, 7.366], [4.385, 8.775, 13.892], [8.712, 0.802, 5.144], [3.654, 6.982, 12.076], [2.51, 1.845, 7.456], [9.097, 0.731, 9.646], [7.42, 7.25, 12.046], [8.411, 2.126, 12.226], [8.689, 1.662, 23.782], [3.179, 6.853, 19.64], [8.409, 10.408, 19.708], [1.785, 10.244, 18.109], [7.037, 7.022, 18.094], [8.659, 3.413, 21.828], [0.885, 2.046, 16.471], [9.806, 1.543, 20.178], [1.004, 8.648, 23.856], [4.552, 8.654, 20.156], [7.306, 5.161, 19.826], [2.145, 4.907, 19.373], [4.813, 5.15, 22.312], [8.692, 8.655, 23.792], [8.656, 10.402, 21.836], [9.894, 5.897, 12.498], [5.933, 3.404, 22.016], [3.443, 1.655, 23.794], [8.662, 6.912, 21.826], [4.584, 1.586, 20.144], [0.689, 6.907, 22.026], [3.429, 3.382, 19.754], [1.75, 7.039, 18.141], [9.803, 5.258, 20.158], [3.444, 8.646, 23.782], [7.403, 6.904, 23.408], [2.123, 1.83, 19.488], [10.069, 5.159, 22.313], [7.3, 1.633, 19.804], [4.546, 6.922, 18.169], [7.397, 3.408, 23.408], [3.41, 6.884, 21.834], [8.397, 6.906, 19.71], [3.195, 10.42, 19.651], [10.069, 8.654, 22.325], [3.403, 10.407, 21.837], [3.404, 3.395, 21.828], [3.442, 5.142, 23.788], [10.069, 1.656, 22.32], [1.002, 1.656, 23.85], [0.999, 5.156, 23.846], [7.4, 10.406, 23.416], [5.858, 8.645, 18.604], [9.733, 7.038, 18.154], [0.681, 3.406, 22.03], [2.154, 10.402, 23.425], [6.253, 8.652, 23.84], [0.682, 10.403, 22.042], [8.506, 3.385, 19.718], [5.903, 5.227, 18.31], [6.248, 5.155, 23.837], [9.767, 10.325, 18.149], [8.689, 5.163, 23.779], [0.442, 5.323, 18.302], [5.894, 1.562, 18.264], [6.165, 1.811, 16.252], [7.047, 10.262, 18.086], [2.152, 6.898, 23.419], [0.615, 8.654, 18.667], [2.072, 8.649, 20.061], [4.812, 1.656, 22.318], [9.807, 8.667, 20.207], [6.25, 1.661, 23.841], [4.543, 10.356, 18.14], [7.266, 8.654, 20.052], [4.82, 8.65, 22.315], [0.507, 1.511, 18.305], [5.928, 10.405, 22.031], [8.676, 3.467, 15.329], [2.153, 3.402, 23.417], [5.935, 6.9, 22.017], [4.575, 5.185, 20.148], [0.497, 4.806, 16.474], [7.123, 3.397, 16.182], [3.11, 4.355, 15.841], [4.61, 3.388, 18.164], [7.216, 3.4, 18.093], [0.035, 3.232, 15.246], [10.434, 3.337, 11.804], [10.042, 3.371, 18.439], [8.936, 6.247, 15.425], [6.112, 4.952, 16.289], [8.683, 0.433, 15.558], [6.148, 0.608, 12.993], [2.877, 0.088, 15.452], [5.597, 6.263, 13.995]]}, "structure_after_r2SCAN": {"cell_angstrom": [10.5, 10.5, 29.0], "elements": "Si Si Si O Si O Si O O O O Si Si Si Si O O Si O Si Si O O Si O Si O O Si O O Si O Si O Si Si O Si Si Si O O O O O O O O Si O O O O Si O O O O O O O O O O O O O O O O O O Hf Hf O O O O O O O O O Hf O O O O O O O O Hf O O O Hf O Hf O O Hf O Hf Hf Hf O O O Hf O O Hf Hf O O Hf O O Hf Hf O O O Hf Hf O O Hf Hf O Hf O O O O Hf Hf O O Hf O O O Ga Rb O O Ga O O Rb O Rb Rb Rb Rb", "tags": "10111100011101110101110110100110100001000111000001010100100100000101011121111211211122212221211122121122112222222211222211212111121121211212122111111111111111", "positions_angstrom": [[3.242, 5.751, 11.072], [4.583, 10.281, 6.069], [6.682, 8.018, 10.791], [9.568, 0.006, 12.054], [9.177, 9.918, 10.618], [8.385, 3.747, 9.984], [7.96, 3.932, 8.455], [3.571, 0.845, 5.312], [2.392, 4.998, 7.574], [1.236, 1.143, 11.703], [6.108, 6.991, 9.646], [8.534, 6.008, 11.672], [2.43, 1.911, 5.828], [2.678, 0.72, 11.236], [4.729, 2.942, 10.518], [2.855, 0.582, 9.636], [4.439, 0.126, 7.672], [0.601, 4.566, 12.478], [9.932, 1.533, 7.328], [7.746, 3.265, 11.384], [10.207, 1.656, 12.37], [5.423, 8.799, 11.41], [4.771, 2.489, 8.85], [4.113, 8.567, 12.379], [4.283, 4.476, 10.881], [3.667, 1.329, 8.474], [3.174, 6.424, 9.616], [2.744, 3.464, 5.4], [8.448, 7.494, 6.626], [1.86, 5.169, 11.627], [3.106, 9.796, 11.934], [3.612, 7.319, 6.356], [10.467, 1.657, 13.959], [7.721, 10.218, 5.888], [0.664, 5.128, 5.708], [2.115, 6.365, 8.405], [6.062, 6.389, 8.095], [6.225, 2.745, 11.09], [2.249, 4.91, 5.949], [8.604, 1.15, 8.181], [9.87, 1.815, 5.724], [1.026, 4.282, 13.984], [10.218, 8.723, 10.188], [8.849, 6.409, 10.124], [9.361, 3.34, 5.386], [0.924, 1.578, 5.259], [7.606, 2.42, 7.996], [9.434, 7.773, 7.904], [8.337, 8.736, 5.586], [9.929, 7.359, 9.358], [4.711, 6.505, 7.235], [3.847, 1.914, 11.471], [7.852, 10.403, 7.5], [7.708, 9.207, 10.406], [9.651, 4.77, 6.13], [9.295, 4.494, 7.703], [0.705, 6.428, 9.141], [6.132, 10.405, 5.543], [3.072, 6.178, 5.3], [7.616, 4.73, 12.114], [4.128, 8.732, 5.77], [7.008, 7.414, 7.32], [8.808, 6.131, 5.796], [6.715, 4.896, 8.084], [2.352, 7.602, 7.366], [4.508, 8.718, 13.894], [8.712, 0.802, 5.144], [3.707, 6.963, 12.071], [2.51, 1.845, 7.456], [9.102, 0.721, 9.641], [7.472, 7.222, 12.043], [8.448, 2.11, 12.209], [8.827, 1.459, 23.75], [3.326, 6.662, 19.611], [8.552, 10.209, 19.673], [1.927, 10.048, 18.086], [7.181, 6.825, 18.059], [8.797, 3.21, 21.796], [0.978, 1.848, 16.434], [9.948, 1.332, 20.141], [1.142, 8.445, 23.824], [4.69, 8.458, 20.118], [7.445, 4.967, 19.796], [2.291, 4.712, 19.359], [4.951, 4.948, 22.28], [8.83, 8.452, 23.76], [8.794, 10.199, 21.804], [9.941, 5.818, 12.456], [6.071, 3.201, 21.984], [3.581, 1.452, 23.762], [8.8, 6.71, 21.795], [4.73, 1.39, 20.11], [0.827, 6.704, 21.995], [3.57, 3.183, 19.722], [1.902, 6.846, 18.122], [9.941, 5.063, 20.13], [3.582, 8.443, 23.75], [7.541, 6.701, 23.377], [2.27, 1.641, 19.438], [10.207, 4.956, 22.282], [7.44, 1.442, 19.759], [4.683, 6.729, 18.139], [7.535, 3.205, 23.376], [3.548, 6.681, 21.802], [8.539, 6.712, 19.676], [3.34, 10.228, 19.617], [10.207, 8.451, 22.293], [3.541, 10.204, 21.806], [3.542, 3.192, 21.797], [3.58, 4.939, 23.756], [10.208, 1.453, 22.289], [1.14, 1.454, 23.819], [1.138, 4.954, 23.814], [7.538, 10.203, 23.384], [6.006, 8.452, 18.571], [9.881, 6.837, 18.125], [0.819, 3.203, 21.998], [2.292, 10.199, 23.394], [6.392, 8.449, 23.808], [0.82, 10.201, 22.01], [8.639, 3.197, 19.685], [6.033, 5.039, 18.29], [6.386, 4.952, 23.806], [9.906, 10.124, 18.109], [8.828, 4.96, 23.747], [0.593, 5.127, 18.294], [6.036, 1.367, 18.229], [6.313, 1.624, 16.199], [7.194, 10.069, 18.046], [2.29, 6.695, 23.387], [0.765, 8.456, 18.651], [2.209, 8.457, 20.042], [4.95, 1.453, 22.286], [9.941, 8.468, 20.176], [6.388, 1.458, 23.809], [4.684, 10.171, 18.106], [7.4, 8.459, 20.018], [4.958, 8.447, 22.284], [0.64, 1.312, 18.277], [6.066, 10.202, 22.0], [8.791, 3.415, 15.332], [2.291, 3.199, 23.385], [6.073, 6.698, 21.986], [4.724, 4.983, 20.112], [0.674, 4.604, 16.472], [7.226, 3.24, 16.146], [3.264, 4.156, 15.778], [4.74, 3.182, 18.124], [7.347, 3.219, 18.055], [0.133, 3.104, 15.251], [10.506, 3.261, 11.763], [10.182, 3.176, 18.432], [9.174, 6.147, 15.39], [6.188, 4.772, 16.254], [8.814, 0.192, 15.525], [6.203, 0.598, 13.081], [2.955, -0.08, 15.46], [5.683, 6.203, 14.03]]}, "run_times": ["melt and quench of 2 cells with the learned potential PET-MAD, 64 runs (158 atoms): 2,617 to 5,335 s each on 4 vCPUs (AMD EPYC, Intel Xeon).", "r²SCAN relaxation, 125 runs (158 atoms): 124 to 1,173 s each on 16 vCPUs (AMD EPYC, Intel Xeon).", "HSE06 single point, 4 runs (158 atoms): 615 to 832 s each on 16 vCPUs (Intel Xeon)."]}